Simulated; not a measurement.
{"formula": "Tl2OsBr2Cl4", "space_group": "C2/m", "property": "band gap", "method": {"name": "HSE06, without phonons or spin–orbit coupling", "program": "dft", "known_error": "In our one test on a magnet of a 4d or 5d metal HSE06's gap was about 2 eV wider than the measured one, and in 44 magnetic insulators of 3d metals it missed by 0.7 eV on average."}, "notes": ["Whether the gap is direct is judged in the zone of the magnetic cell, which is twice as large as the crystal's primitive cell and folds its bands.", "Spin–orbit coupling, which is left out, may change this gap.", "The remaining notes are on the crystal's structure and ground state.", "The magnetic orders were compared without spin–orbit coupling, which is strong on Os, and can change which is lowest.", "r²SCAN+rVV10 can choose the wrong magnetic order, or give one to a crystal that really has none."], "structure": {"cell": {"a": 10.057, "b": 10.277, "c": 6.854, "beta": 137.26}, "sites": [["Tl", "4h", 0, 0.2472, 0.5], ["Os", "2a", 0, 0, 0], ["Br", "4g", 0, 0.243, 0], ["Cl", "4i", 0.2227, 0, 0.4919], ["Cl", "4i", 0.2586, 0, 0.0511]], "relaxed_in": "r²SCAN+rVV10", "starting_structure": "a calculated one from the Alexandria database"}, "values": {"band_gap_eV": 1.35, "gap_type": "indirect", "least_direct_gap_eV": 1.45, "band_gap_with_spin_orbit_eV": null}, "ground_state": {"method": "r²SCAN+rVV10", "program": "dft", "energy_above_hull_meV_per_atom": 3, "band_gap_eV": 0.3, "band_gap_with_spin_orbit_eV": 0.23, "magnetic_order": "antiferromagnetic"}, "notes_on_the_results": {"notes": ["HSE06 with spin–orbit coupling isn't set up here for magnets. The change that the coupling makes in r²SCAN+rVV10 would leave a gap of 1.28 eV, but what it does to this partly filled shell there needn't hold in HSE06."]}, "run_times": {"this_property": ["HSE06 single point with band energies (18 atoms, 16 k-points, bands at 7 k-points, spin-polarised): 2.1 min on 16 vCPUs (Intel Xeon)."]}}